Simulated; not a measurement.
{"formula": "NpMoO4(OH)2", "space_group": "P-1", "property": "relaxed structure and formation energy", "method": {"name": "r²SCAN", "program": "dft", "known_error": "On compounds of Pa to Cm in our tests, with or without rVV10, it missed over 50 measured formation enthalpies by 0.07 to 0.08 eV per atom and 147 volumes by 2.2% on average."}, "notes": ["A learned potential took the relaxation's first steps, and DFT finished it. No distortion of lower symmetry was looked for, except any that an order of spins or orbitals brings, so the crystal may be unstable against one.", "The values with spin–orbit coupling rest on a further run, with no atom moved and the spins started along c. All the others leave it out. With Pa to Cm we haven't tested the coupling's effect on the formation energy against measurement, and it can differ much between functionals and between programs.", "The hull is built from a list of measured and predicted phases of these elements, in the same method. Most of those were relaxed by a learned potential and then loosely by DFT, which in a few left the potential's cell as it was.", "In our tests the cohesive energies of 22 transition metals missed by 0.4 eV per atom on average, and a compound carries its elements' errors in proportion.", "In our tests the cohesive energies of Th to Cm missed by up to 1 eV per atom.", "The formation energy leaves out zero-point energy, which matters with so much hydrogen.", "A label such as O1 counts that element's sites, in the structure's order.", "Our list of phases has no other structure of this formula, so none was compared.", "A partly filled 5f shell has several states in r²SCAN, and a calculation can end in one that is up to 0.1 eV per atom above the lowest, with another gap and another ranking of the magnetic orders.", "The moments on neptunium are the spins alone, without the orbital moment, which opposes the spin and is usually as large or larger. The real moments on neptunium, and their order, may be quite different, or they may vanish.", "Neptunium has no stable isotope, so this crystal is radioactive.", "With spin–orbit coupling a gap in r²SCAN is usually too narrow, so it needn't be nearer the real one than the gap without.", "r²SCAN can choose the wrong magnetic order, or give one to a crystal that really has none."], "caution": "Some of these results are doubtful; see the notes after them.", "values": {"formation_energy_eV_per_atom": -2.138, "energy_above_hull_meV_per_atom": 111, "cohesive_energy_eV_per_atom": 5.31, "band_gap_eV": 0.6, "gap_is_direct": false, "least_direct_gap_eV": 0.62, "density_g_per_cm3": 6.39, "volume_Å3_per_atom": 11.2, "magnetic_order": "ferromagnetic", "kind_of_order_is_decided_in_this_method": false, "net_moment_μB_per_formula_unit": 3.0, "formation_energy_with_spin_orbit_eV_per_atom": -2.141, "band_gap_with_spin_orbit_eV": 0.47, "dimensions_of_bonding": 3, "is_polar": false, "nearest_neighbours_Å": {"O–H": 0.98, "Mo–O": 1.86, "Np–O": 2.16}, "neighbours": {"Np": "6 O (2 at 2.16, 2 at 2.22 and 2 at 2.35 Å) [NpO₆ octahedron, angles 83 to 97°]", "Mo": "6 O (2 at 1.86, 2 at 1.89 and 2 at 2.03 Å) [MoO₆ octahedron]", "O1": "1 Mo at 1.86 Å and 1 Np at 2.22 Å", "O2": "1 Mo at 1.89 Å and 1 Np at 2.16 Å", "O3": "1 H at 0.98 Å, 1 Mo at 2.03 Å and 1 Np at 2.35 Å", "H": "1 O at 0.98 Å, facing 1 O at 2.05 Å (O–H···O 141°)"}, "shortest_distances_of_other_pairs_Å": {"Np–Mo": 3.79}, "lowest_mixture_of_other_formulas": [{"formula": "MoO3·2H2O", "space_group": "P2_1/c", "share_of_atoms": 0.5, "formation_energy_eV_per_atom": -1.457, "structure_is_from": "the Materials Project"}, {"formula": "NpO2", "space_group": "Fm-3m", "share_of_atoms": 0.3, "formation_energy_eV_per_atom": -3.689, "structure_is_from": "the Materials Project"}, {"formula": "MoO3", "space_group": "P2_1/c", "share_of_atoms": 0.2, "formation_energy_eV_per_atom": -2.069, "structure_is_from": "the Materials Project"}], "energy_above_that_mixture_meV_per_atom": 111}, "structure": {"cell": {"a": 4.999, "b": 5.044, "c": 5.642, "alpha": 64.67, "beta": 67.26, "gamma": 63.9}, "sites": [["Np", "1a", 0, 0, 0], ["Mo", "1h", 0.5, 0.5, 0.5], ["O", "2i", 0.1465, 0.4102, 0.7311], ["O", "2i", 0.2633, 0.8671, 0.2824], ["O", "2i", 0.4496, 0.7389, 0.735], ["H", "2i", 0.3733, 0.2076, 0.2918]], "relaxed_in": "r²SCAN", "before_relaxation": {"source": "a calculated one from the Alexandria database", "space_group": "P-1", "cell": {"a": 5.071, "b": 5.177, "c": 5.66, "alpha": 63.22, "beta": 67.94, "gamma": 65.14}, "sites": [["Np", "1a", 0, 0, 0], ["Mo", "1h", 0.5, 0.5, 0.5], ["O", "2i", 0.1288, 0.3609, 0.7631], ["O", "2i", 0.2525, 0.8839, 0.256], ["O", "2i", 0.4288, 0.7356, 0.7379], ["H", "2i", 0.3953, 0.2201, 0.2732]]}}, "notes_on_the_results": {"notes": ["Through its 6 O, Np shares corners with 6 Mo. Through its 6 O, Mo shares corners with 6 Np.", "The formation energy is relative to α-Np, bcc Mo, O₂ molecules and H₂ molecules.", "The MoO₃ in the mixture lies 28 meV per atom below a measured form, which is in space group Pnma (COD 9014987).", "The magnetic order is undecided, since the lowest states are too close to rank with confidence.", "The gap depends on the order: in r²SCAN and on the same k-points, another state, with opposed spins and no net moment, has a gap that is 0.18 eV wider.", "The band gap is indirect, from the zone-boundary point k = (0.5, 0.5, 0) to the zone-boundary point k = (0.5, 0.5, 0.5). Both edges of the gap belong to the majority spin. The least direct gap within one spin lies at the zone-boundary point k = (0.5, 0.5, 0). r²SCAN puts the filled 5f levels of neptunium too high and the empty ones too low, so the real gap may be much wider than r²SCAN's, as it was by 1.5 to 2 eV in our tests of three dioxides. Here k is in the reciprocal axes of the conventional cell.", "Spin–orbit coupling changes the gap by at most a third, and on average narrows the direct gaps by under a third of the least one, so the bands are taken not to be inverted by it."]}, "run_times": {"relaxation_and_ground_state": ["The learned potential PET-OMat, first guess at the structure, which DFT may not use (10 atoms): 8 s on 4 vCPUs (AMD EPYC).", "r²SCAN single point, 2 runs (10 atoms): 25 s (180 k-points, light settings) and 48 s (80 k-points, spin-polarised) on 4 vCPUs (Intel Xeon).", "r²SCAN single point, 18 runs (spin-polarised): from 15 s (20 atoms, 90 k-points, light settings) to 3.3 min (10 atoms, 384 k-points) on 16 vCPUs, summing to 22 min.", "r²SCAN relaxation (10 atoms, 392 k-points, spin-polarised, 16 steps): 3.4 min on 16 vCPUs (AMD EPYC).", "r²SCAN single point with band energies, 4 runs (10 atoms, spin-polarised): from 59 s (384 k-points, bands at 15 k-points) to 2.6 min (384 k-points, bands at 544 k-points) on 16 vCPUs, summing to 5.7 min.", "r²SCAN+SOC single point with band energies, 2 runs (10 atoms, 5×5×5 k-mesh): 66 s (bands at 17 k-points) and 91 s (with a search for the band edges over many further k-points) on 16 vCPUs (AMD EPYC).", "Together these used 9.1 vCPU-hours."]}}